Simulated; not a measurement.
{"formula": "NbVO4", "space_group": "P2_1/c", "property": "electric field gradients and quadrupole couplings", "method": {"name": "r²SCAN+U (U = 1 eV on V)", "program": "dft", "known_error": "In our tests on 74 crystals, none a known magnet or with a U, 83 quadrupole couplings lay typically 10% from the measured ones, but small ones can be far off, and in four salts with nearly degenerate d orbitals Fe's Mössbauer splittings were mostly 1.6 to 3 times too large."}, "notes": ["The gradients are for atoms at rest. Vzz is the tensor's principal value of largest size. A coupling is the size of eQVzz/h, for the isotope's tabulated quadrupole moment Q (Stone, IAEA, INDC(NDS)-0833, 2021). A site's number counts its element's sites in the structure's order.", "The gradients are those of the magnetic state, whose order, uneven filling of the orbitals or slight distortion can give a site a gradient or an asymmetry that the structure's symmetry forbids. Where it makes a site's atoms differ, the largest is given. An NQR line leaves out the hyperfine field of that order, which would split it.", "The remaining notes are on the crystal's structure and ground state.", "In our tests on oxides, the gap in r²SCAN with a U missed measured ones by 0.5 eV on average, and was about as often too wide as too narrow.", "r²SCAN+U can choose the wrong magnetic order, or give one to a crystal that really has none.", "With a U, an order of the d orbitals can distort a crystal far more than it really does."], "caution": "Some of these results are doubtful; see the notes after them.", "structure": {"cell": {"a": 4.9, "b": 4.533, "c": 11.703, "beta": 90.09}, "sites": [["Nb", "4e", 0.2459, 0.0044, 0.3275], ["V", "4e", 0.2524, 0.0005, 0.0654], ["O", "4e", 0.0723, 0.7428, 0.691], ["O", "4e", 0.0869, 0.735, 0.4375], ["O", "4e", 0.4183, 0.2476, 0.4377], ["O", "4e", 0.4249, 0.2166, 0.192]], "relaxed_in": "r²SCAN+U (U = 1 eV on V)", "starting_structure": "a calculated one from the Materials Project"}, "values": {"sites": {"Nb": {"Vzz_1e21_V_per_m2": -4.38, "asymmetry": 0.4, "Vzz_axis": "at 67° to its shortest bond (to O)", "isotope": "93Nb", "quadrupole_coupling_size_MHz": 33.9, "highest_NQR_line_MHz": 5.58}, "V": {"Vzz_1e21_V_per_m2": -6.35, "asymmetry": 0.96, "isotope": "51V", "quadrupole_coupling_size_MHz": 7.99, "highest_NQR_line_MHz": 1.54}, "O1": {"Vzz_1e21_V_per_m2": -3.43, "asymmetry": 0.82, "isotope": "17O", "quadrupole_coupling_size_MHz": 2.12, "highest_NQR_line_MHz": 0.578}, "O2": {"Vzz_1e21_V_per_m2": -3.17, "asymmetry": 0.3, "isotope": "17O", "quadrupole_coupling_size_MHz": 1.96, "highest_NQR_line_MHz": 0.579}, "O3": {"Vzz_1e21_V_per_m2": -2.43, "asymmetry": 0.34, "isotope": "17O", "quadrupole_coupling_size_MHz": 1.51, "highest_NQR_line_MHz": 0.442}, "O4": {"Vzz_1e21_V_per_m2": -3.42, "asymmetry": 0.85, "isotope": "17O", "quadrupole_coupling_size_MHz": 2.11, "highest_NQR_line_MHz": 0.573}}}, "ground_state": {"method": "r²SCAN+U", "program": "dft", "energy_above_hull_meV_per_atom": 19, "magnetic_order": "antiferromagnetic"}, "notes_on_the_results": {"notes": ["By Löwdin's projections, Nb's d orbitals hold 2.97 electrons, and dxy + dx²−y² − (dxz + dyz)/2 − dz² is −0.08, with z along the axis of Vzz. These counts move charge from anions to cations, so they compare only between sites with like neighbours, and to about 0.03 electron. A positive imbalance makes Vzz more positive, but uneven p orbitals, which aren't counted, often outweigh it.", "Where the asymmetry is near 1, Vzz's sign and axis say little.", "The remaining notes are on the crystal's structure and ground state.", "The crystal's relaxation began in space group Pbcn with 24 atoms in the primitive cell, and didn't keep that symmetry.", "The crystal lies 19 meV per atom above another structure of this formula, one from OQMD in space group C2/m.", "Against the structure on which the magnetic orders were first compared, the lowest one's relaxation shifts atoms by up to 0.06 Å.", "The electrons with a U may settle in several states, and this is the lowest that a search found in this cell."]}, "run_times": {"this_property": ["r²SCAN+U single point with electric field gradients (48 atoms, 96 k-points, spin-polarised): 83 s on 16 vCPUs (AMD EPYC).", "r²SCAN+U single point (48 atoms, 96 k-points, spin-polarised): 2.0 min on 16 vCPUs (AMD EPYC).", "Together these used 54 vCPU-minutes."]}}